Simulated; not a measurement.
{"formula": "YO(OH)", "space_group": "P2_1/m", "property": "relaxed structure and formation energy", "method": {"name": "r²SCAN", "program": "dft", "known_error": "On oxides and halides in our tests, it missed measured formation enthalpies by 0.07 eV per atom and volumes by 1% on average. Its competing phases and elements may have used one too. Put on one zero, their energies agreed within 0.13 meV per atom in nine of ten, but about one magnetic run in fifty ended in another state."}, "notes": ["A learned potential took the relaxation's first steps, and DFT finished it. No distortion of lower symmetry was looked for, except any that an order of spins or orbitals brings, so the crystal may be unstable against one.", "The hull is built from a list of measured and predicted phases of these elements, in the same method. Most of those were relaxed by a learned potential and then loosely by DFT, which in a few left the potential's cell as it was.", "In our tests the cohesive energies of 22 transition metals missed by 0.4 eV per atom on average, and a compound carries its elements' errors in proportion.", "The formation energy leaves out zero-point energy, which matters with so much hydrogen.", "A label such as O1 counts that element's sites, in the structure's order.", "The formation energy is relative to hcp Y (ferromagnetic in r²SCAN, unlike the real metal; the moments lower that metal by about 40 meV per Y atom), O₂ molecules and H₂ molecules.", "The gap in r²SCAN is typically 20 to 30% too narrow, by our tests."], "caution": "Some of these results are doubtful; see the notes after them.", "structure": {"cell": {"a": 4.302, "b": 3.639, "c": 5.965, "beta": 108.96}, "sites": [["Y", "2e", 0.1681, 0.25, 0.3111], ["O", "2e", 0.734, 0.25, 0.4493], ["O", "2e", 0.7497, 0.25, 0.9381], ["H", "2e", 0.5198, 0.25, 0.9219]], "relaxed_in": "r²SCAN", "before_relaxation": {"source": "a calculated one from the Materials Project", "space_group": "P2_1/m", "cell": {"a": 4.301, "b": 3.633, "c": 5.961, "beta": 109.01}, "sites": [["Y", "2e", 0.1682, 0.25, 0.3108], ["O", "2e", 0.7338, 0.25, 0.4489], ["O", "2e", 0.7486, 0.25, 0.9379], ["H", "2e", 0.5175, 0.25, 0.9202]]}}, "values": {"formation_energy_eV_per_atom": -2.865, "energy_above_hull_meV_per_atom": 0, "cohesive_energy_eV_per_atom": 5.9, "band_gap_eV": 4.78, "gap_is_direct": false, "least_direct_gap_eV": 4.84, "density_g_per_cm3": 4.58, "volume_Å3_per_atom": 11.04, "magnetic_order": "none", "dimensions_of_bonding": 3, "is_polar": false, "nearest_neighbours_Å": {"O–H": 0.96, "Y–O": 2.27}, "neighbours": {"Y": "7 O at 2.27 to 2.45 Å", "O1": "4 Y (3 at 2.27 and 1 at 2.30 Å)", "O2": "1 H at 0.96 Å and 3 Y (1 at 2.36 and 2 at 2.45 Å)", "H": "1 O at 0.96 Å, facing 2 O at 2.45 Å (O–H···O 123°)"}, "shortest_distances_of_other_pairs_Å": {"Y–Y": 3.52}, "lowest_mixture_of_other_formulas": [{"formula": "Y(OH)3", "space_group": "P6_3/m", "share_of_atoms": 0.583, "formation_energy_eV_per_atom": -2.104, "structure_is_from": "the Materials Project"}, {"formula": "Y2O3", "space_group": "Ia-3", "share_of_atoms": 0.417, "formation_energy_eV_per_atom": -3.871, "structure_is_from": "the Materials Project"}], "energy_above_that_mixture_meV_per_atom": -25}, "notes_on_the_results": {"notes": ["Through its 7 O, Y shares edges with 8 Y, and corners with 2 Y.", "Learned potentials relaxed some other structures of this formula and put them higher, and DFT didn't calculate them, so one may still be lower. The nearest is in space group Pnma, and is estimated to lie about 30 meV per atom higher.", "The relaxed crystal is itself among the listed phases, one from the Materials Project, and the Materials Project or the COD lists a sample in its space group.", "No moments survive from a start with parallel spins.", "The band gap is indirect, from the zone-boundary point k = (0, 0, 0.5) to Γ. The least direct gap lies at Γ. Here k is in the reciprocal axes of the conventional cell."]}, "run_times": {"relaxation_and_ground_state": ["r²SCAN single point, 2 runs (8 atoms): 7 s (96 k-points, spin-polarised) and 9 s (440 k-points) on 4 vCPUs (AMD EPYC).", "r²SCAN relaxation (8 atoms, 96 k-points, 6 steps): 7 s on 4 vCPUs (AMD EPYC).", "r²SCAN single point with band energies, 2 runs (8 atoms, 96 k-points): 5 s (bands at 20 k-points) and 9 s (bands at 198 k-points) on 4 vCPUs (AMD EPYC).", "Together these used 2.5 vCPU-minutes."]}}